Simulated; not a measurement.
{"material": "Pm-3m YZn(111) on P-3m1 Sb₂Te(0001)", "family": "joints between two conductors", "design": {"substrate": "Sb2Te", "film": "YZn", "fit": 1}, "method": "One abrupt interface between two stoichiometric slabs in vacuum, at 0 K, with the film strained to the substrate. Indices are on the axes of each space group's standard setting. Each crystal was relaxed beforehand in r²SCAN+rVV10 in VASP. The learned potential PET-MAD ranked its faces and endings, and with D3 chose the arrangement, and but for magnetic metals and some other magnets set the film's thinning and inner displacements and each slab's far face, which DFT holds as they are. r²SCAN+rVV10 in our DFT code (PAW, 480 eV, dipole correction) relaxed up to 6 Å on each side of the interface, and the same atoms of each slab alone, for up to three pairs of endings. The values are those of the pair with the highest work of separation less the cost of its two cuts, which is the potential's less what the bare slabs gain in DFT.", "check_against_measurements": {"summary": "The works were compared with published values for 30 pairs. The 6 pairs of solid elements, whose values rest on estimated surface energies, were 0.27 J/m² off (root mean square), but the 24 of a metal on a carbide, nitride or boride, mostly measured as liquid drops and then raised by 28% (the median by which the solid metals' calculated surface energies exceed their liquids' measured surface tensions), were 1.3 J/m² too high on average, and their differences hardly beat predicting none (1.15 against 1.26 J/m²). The work functions of 41 faces, nearly all of elements, were 0.31 eV off, and 0.11 eV too low on average. Works between other compounds, and the distance, are unchecked. About a fifth of the library was added after this comparison: most of its magnets, ordered alloys and semimetals, every crystal of over 24 atoms, and those with Pr, Nd or a noble gas.", "properties": {"work of separation": {"bar": "missed, with an error in a change of 1.18 J/m², against a bar of 0.45 and 1.44 for predicting no change", "least_change_taken_as_resolved": "1.45 J/m²"}, "contact potential": {"bar": "missed, with an error in a change of 0.41 eV, against a bar of 0.30 and 0.82 for predicting no change", "least_change_taken_as_resolved": "0.45 eV"}}}, "warnings": ["Nothing tests how far the two crystals would react in time, or whether this interface could be grown. Other faces, endings or oxygen contents can give very different values."], "caution": "Some of these results are doubtful; see the notes after them.", "substrate": {"formula": "Sb2Te", "space_group": "P-3m1", "lattice_lengths_A": [4.316, 4.316, 17.768], "face": "(0001)", "cells_in_the_ending": 1, "outer_planes_before_relaxing": "Te, Sb at 1.7 Å", "on_the_relaxed_bare_face": "each element's outermost atom lies at a depth of 0.0 Å for Te and 1.7 Å for Sb", "bare_work_function_eV": 4.41}, "film": {"formula": "YZn", "space_group": "Pm-3m", "lattice_lengths_A": [3.553, 3.553, 3.553], "face": "(111)", "cells_in_the_ending": 1, "outer_planes_before_relaxing": "Y, Zn at 1.0 Å, Y at 2.1 Å", "on_the_relaxed_bare_face": "each element's outermost atom lies at a depth of 0.0 Å for Y and 0.9 Å for Zn", "note": "The lattice lengths are the unstrained crystal's, and the bare levels the strained film's.", "bare_work_function_eV": 2.54}, "fit": "3 cells of YZn(111) on 4 of Sb₂Te(0001), with [11-2] along [11-20], in 64.5 Å² and 72 atoms; the film is strained by −0.8% and −0.8% in the plane and +0.7% along its normal", "values": {"work_of_separation_J_per_m2": 2.59, "shortest_distance_across_A": 2.61, "contact_potential_eV": -1.88}, "standard_errors": {"contact_potential_eV": 0.06}, "definitions": {"work_of_separation_J_per_m2": "The energy to part the interface into two relaxed slabs, with the film still strained.", "shortest_distance_across_A": "The shortest distance between an atom of the substrate and one of the film.", "contact_potential_eV": "The film's work function less the substrate's, on the bare faces that join.", "standard_errors": "Rough allowances for tied endings, a field in a slab, charge in r²SCAN's bands or a semimetal's gap on the k-mesh. They aren't statistical, and leave out the method's own error."}, "search": ["the learned potential PET-MAD, with D3's dispersion, relaxed 32 placings of 4 pairs of endings, and has a work of separation of 2.60 J/m² for this one", "Sb₂Te ends, before relaxing and in one cell of its face, in Te, Sb at 1.7 Å", "YZn ends, before relaxing and in one cell of its face, in Y, Zn at 1.0 Å, Y at 2.1 Å"], "other_endings": ["in the same DFT with Sb₂Te ending in Sb, Sb at 1.5 Å, which ranks 0.43 J/m² behind: contact potential −1.81 eV and work of separation 2.16 J/m², with a bare work function of 4.34 eV for Sb₂Te and Zn–Sb nearest across (its joined cell's furthest atom, of Sb, moved 1.83 Å; less sure, for a rearranged joined cell and the start of a reaction or of mixing)", "in the same DFT with Sb₂Te ending in Sb, Sb at 1.5 Å and YZn ending in Zn, Y at 1.0 Å, Zn at 2.1 Å, which ranks 1.07 J/m² behind: contact potential −0.66 eV and work of separation 1.51 J/m², with a bare work function of 4.34 eV for Sb₂Te, a bare work function of 3.68 eV for YZn and Zn–Sb nearest across (its joined cell's furthest atom, of Sb, moved 2.66 Å; less sure, for a rearranged joined cell)"], "bonding": "shortest distance across 2.61 Å (Zn–Te, the film's atom first); contacts within 1.17 times their covalent radii and 0.7 Å of both atoms' shortest: Zn–Te 4.6 per nm² at 2.61–2.75 Å, Y–Te 23.2 per nm² at 2.97–3.28 Å, Y–Sb 6.2 per nm² at 3.16–3.34 Å", "structure": {"cell_A": [[8.631, 0.0, 0.0], [-4.316, 7.475, 0.0], [0.0, 0.0, 43.2]], "symbols": "Sb Sb Sb Sb Te Sb Te Sb Te Sb Sb Sb Sb Te Sb Te Sb Te Sb Sb Sb Sb Te Sb Te Sb Te Sb Sb Sb Sb Te Sb Te Sb Te Zn Y Zn Y Zn Y Zn Y Zn Y Zn Y Zn Y Zn Y Zn Y Zn Y Zn Y Zn Y Zn Y Zn Y Zn Y Zn Y Zn Y Zn Y", "substrate_atoms": 36, "positions_from_the_learned_potential_A": [[0.0, 0.0, 7.27], [0.01, 2.5, 8.79], [2.15, 1.24, 11.09], [0.0, 0.0, 12.6], [0.0, 2.49, 15.15], [2.16, 1.25, 16.84], [4.21, 7.4, 18.74], [1.61, 2.08, 21.45], [3.75, 1.12, 24.24], [-2.15, 3.74, 7.27], [-2.15, 6.24, 8.79], [-0.0, 4.98, 11.09], [-2.16, 3.74, 12.6], [-2.16, 6.23, 15.15], [0.0, 4.98, 16.84], [-2.15, 3.85, 18.69], [-2.25, 6.74, 20.76], [0.43, 5.36, 22.01], [4.32, 0.0, 7.27], [4.32, 2.5, 8.79], [6.47, 1.24, 11.09], [4.32, 0.0, 12.6], [4.32, 2.49, 15.15], [6.47, 1.25, 16.84], [4.36, 0.05, 18.83], [4.91, 2.35, 20.53], [-1.51, 2.69, 24.24], [2.16, 3.74, 7.27], [2.16, 6.24, 8.79], [4.31, 4.98, 11.09], [2.16, 3.74, 12.6], [2.16, 6.23, 15.15], [4.32, 4.98, 16.84], [2.15, 3.66, 18.82], [7.54, 1.14, 21.17], [3.98, 4.91, 23.67], [0.09, 6.16, 35.93], [2.96, 1.17, 35.28], [5.84, 1.17, 34.34], [0.08, 6.15, 33.17], [2.96, 1.18, 32.17], [5.84, 1.17, 31.14], [0.16, 6.28, 30.03], [2.75, 1.18, 29.13], [5.7, 1.4, 28.4], [0.33, 6.68, 26.87], [2.29, 1.16, 26.41], [2.05, 7.25, 23.62], [0.09, 1.17, 35.93], [-1.35, 3.66, 35.28], [1.53, 3.66, 34.34], [0.08, 1.17, 33.17], [-1.35, 3.67, 32.17], [1.52, 3.67, 31.14], [-0.06, 1.19, 30.03], [-1.28, 3.88, 29.11], [1.55, 3.64, 27.47], [-0.51, 1.21, 26.87], [-0.96, 4.26, 26.34], [1.43, 3.48, 24.36], [4.4, 3.66, 35.93], [2.96, 6.15, 35.28], [-2.79, 6.15, 34.34], [4.4, 3.66, 33.17], [2.96, 6.16, 32.17], [-2.79, 6.16, 31.14], [4.47, 3.53, 29.98], [3.1, 5.95, 29.01], [-2.81, 6.18, 27.33], [4.71, 3.27, 26.44], [3.12, 5.83, 26.15], [-1.86, 5.89, 23.94]], "relaxed_positions_A": [[0.0, 0.0, 7.27], [0.01, 2.5, 8.79], [2.15, 1.24, 11.09], [0.0, 0.0, 12.6], [0.0, 2.49, 15.15], [2.16, 1.25, 16.84], [4.26, 7.39, 18.84], [1.66, 1.21, 22.2], [4.18, 1.08, 24.49], [-2.15, 3.74, 7.27], [-2.15, 6.24, 8.79], [-0.0, 4.98, 11.09], [-2.16, 3.74, 12.6], [-2.16, 6.23, 15.15], [0.0, 4.98, 16.84], [-2.18, 3.79, 18.67], [-2.22, 6.09, 20.61], [0.66, 5.34, 22.01], [4.32, 0.0, 7.27], [4.32, 2.5, 8.79], [6.47, 1.24, 11.09], [4.32, 0.0, 12.6], [4.32, 2.49, 15.15], [6.47, 1.25, 16.84], [4.34, 0.05, 18.85], [3.86, 2.34, 20.52], [-1.32, 2.75, 24.3], [2.16, 3.74, 7.27], [2.16, 6.24, 8.79], [4.31, 4.98, 11.09], [2.16, 3.74, 12.6], [2.16, 6.23, 15.15], [4.32, 4.98, 16.84], [2.16, 3.73, 18.78], [7.79, 1.63, 21.0], [4.17, 4.94, 23.78], [0.23, 6.26, 36.0], [3.11, 1.28, 35.35], [5.98, 1.28, 34.41], [0.23, 6.26, 33.24], [3.11, 1.28, 32.24], [5.98, 1.28, 31.21], [0.31, 6.38, 30.13], [2.9, 1.29, 29.22], [5.9, 1.46, 28.49], [0.44, 6.72, 26.98], [2.48, 1.25, 26.46], [2.39, 7.33, 23.38], [0.23, 1.28, 36.0], [-1.21, 3.77, 35.35], [1.67, 3.77, 34.41], [0.23, 1.28, 33.24], [-1.21, 3.77, 32.24], [1.66, 3.77, 31.21], [0.05, 1.29, 30.05], [-1.14, 3.95, 29.17], [1.68, 3.75, 27.51], [-0.33, 1.26, 26.92], [-0.81, 4.3, 26.35], [1.61, 3.5, 24.4], [4.54, 3.77, 36.0], [3.11, 6.26, 35.35], [-2.65, 6.26, 34.41], [4.54, 3.77, 33.24], [3.11, 6.27, 32.24], [-2.65, 6.26, 31.21], [4.62, 3.64, 30.07], [3.23, 6.05, 29.05], [-2.69, 6.27, 27.39], [4.87, 3.36, 26.57], [3.23, 5.87, 26.18], [-1.64, 5.97, 23.85]], "largest_force_eV_per_A": 0.031}, "notes_on_the_results": {"warnings": ["Sb₂Te has few states at its Fermi level, which its faces, strain or doping can therefore move, and it's calculated without spin–orbit coupling. On this k-mesh its slab shows a gap of 0.12 eV, within which that level is unsure, and the standard errors allow half of it.", "The joined cell has rearranged, moving an atom of Sb in Sb₂Te by 3.2 Å and an atom of Y in YZn by 2.3 Å, and another search could end elsewhere.", "The crystals have begun to react or mix, and the values include that. These atoms have lost at least half of their shortest bonds to their own crystal, and are bonded to the other: 2 Sb of Sb₂Te (from Te to Y), 3 Te of Sb₂Te (from Sb to Zn), 1 Te of Sb₂Te (from Sb to Y) and 1 Y of YZn (from Zn to Te).", "In the joined cell, through much of the slab of YZn, some distances between neighbours have changed by about 0.6 Å beyond any strain, so it may no longer have the structure that is named."]}, "run_times": ["structure search with the learned potential PET-MAD and D3 (72 atoms): 214 s on 16 vCPUs (AMD EPYC).", "r²SCAN+rVV10 relaxation of a slab in our DFT code, 7 runs (36 to 72 atoms): 16 to 245 s each on 16 vCPUs (AMD EPYC).", "r²SCAN+rVV10 single point of a slab in our DFT code, 3 runs (72 atoms): 206 to 489 s each on 60 vCPUs (Intel Xeon).", "r²SCAN+rVV10 single point of a slab in our DFT code, 4 runs (36 atoms): 62 to 119 s each on 16 vCPUs (AMD EPYC)."]}